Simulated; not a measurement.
{"formula": "Ga3AlP4", "space_group": "I-42m", "property": "point defect", "of": {"defect": "Mg on Al's site"}, "method": {"name": "DD-RSH-CAM supercell at one k-point, with the atoms held where r²SCAN left them after a search in PBEsol, and corrected for its size", "program": "VASP 6.6.1, with our DFT code for the band gap and the permittivities, and pydefect 0.10.1 for the correction", "known_error": "Four deep acceptors' levels were 0.4 to 1.2 eV deeper than measured."}, "notes": ["Charges from +1 to −1 were calculated, in a supercell of 48 atoms whose images lie 10.2 Å apart. There, at one mean-value k-point, away from Γ, VASP relaxed nine defect structures with PBEsol, and then, with r²SCAN, the best at each charge that the defect held. A relaxation stops, often at its first step in the second functional, once it is predicted to gain under 4 meV more in the first or 8 meV in the second, and that gain is counted. One that runs out of steps may have up to 50 meV left. The size correction (after Kumagai and Oba) uses a static permittivity of 10.9.", "The remaining notes are on the crystal's structure and ground state.", "The gap in r²SCAN is typically 20 to 30% too narrow, by our tests."], "caution": "Some of these results are doubtful; see the notes after them.", "values": {"stable_charges": null, "transition_levels": null}, "structure": {"cell": {"a": 5.459, "c": 10.918}, "sites": [["Ga", "2a", 0, 0, 0], ["Ga", "4d", 0, 0.5, 0.25], ["Al", "2b", 0, 0, 0.5], ["P", "8i", 0.2503, 0.2503, 0.375]], "relaxed_in": "r²SCAN", "starting_structure": "a calculated one from the Alexandria database"}, "ground_state": {"method": "r²SCAN", "program": "our DFT code", "energy_above_hull_meV_per_atom": 3, "magnetic_order": "none"}, "notes_on_the_results": {"notes": ["VASP then ran DD-RSH-CAM on two of the defect's structures and on the perfect cell, with the atoms held. Those are the states that were stable in r²SCAN or might become so, and the hybrid hasn't tested any other charge. The valence-band top is the perfect cell's highest level, moved by r²SCAN's step from its k-point to the true top, and the gap of 2.4 eV is DD-RSH-CAM's by our DFT code. DD-RSH-CAM's share of exact exchange falls from 100% at short range to 11% at long range, which is the inverse of the crystal's electronic permittivity, and is half way between at 0.4 Å.", "Its levels in DD-RSH-CAM aren't settled, since at a charge of 0 a carrier has a wide orbital, which in so small a cell gains up to 0.2 eV too much by exchange with itself.", "Counting from the valence-band top, the study from r²SCAN's energies, in HSE06's gap of 2.3 eV, has (0/−1) shallow, about 0.069 eV from the valence-band top by a hydrogen-like model.", "These further numbers aren't settled. By DD-RSH-CAM's own states, at 0 and −1, (0/−1) lies 0.36 eV above the valence-band top. The energy of so spread a hole depends on the cell. At its one k-point, the perfect crystal's highest filled level lies 0.15 eV below the valence-band top, and the hole gains up to 0.21 eV by exchange with itself."]}, "run_times": {"this_property": ["Our DFT code, r²SCAN DFPT permittivity and Born charges with their ground state (8 atoms, 5×5×5 k-mesh, further k-points of its own for the field's response): 18 s on 16 vCPUs (Intel Xeon).", "Our DFT code, RPA@r²SCAN dielectric matrix at one q-point with its ground state (8 atoms, 4 k-points, 679 empty bands, 150 eV screening cutoff): 6 s on 16 vCPUs (AMD EPYC).", "Our DFT code, DD-RSH-CAM single point (8 atoms, 75 k-points): 15 s on 16 vCPUs (AMD EPYC).", "Our DFT code, DD-RSH-CAM's screened stand-in single point with band energies (8 atoms, 75 k-points, bands at 3 k-points): 38 s on 16 vCPUs (AMD EPYC).", "Our DFT code, r²SCAN single point (8 atoms, 75 k-points): 3 s on 4 vCPUs (AMD EPYC 9R45).", "Our DFT code, HSE06 single point with band energies (8 atoms, 75 k-points, bands at 3 k-points): 34 s on 16 vCPUs (AMD EPYC).", "Our DFT code, r²SCAN single point with band energies (8 atoms, 147 k-points, bands at 4 k-points): 13 s on 4 vCPUs (Intel Xeon Platinum 8259CL).", "Our DFT code, r²SCAN DFPT Γ-point phonons, permittivity and Born charges with their ground state (8 atoms, 5×5×5 k-mesh, further k-points of its own for the field's response): 97 s on 4 vCPUs (Intel Xeon Platinum 8259CL).", "pydefect, finite-size charge corrections, 9 runs: 2 s each on 4 vCPUs (AMD EPYC), summing to 18 s.", "Its runs, timed or not, include those on the perfect crystal, and the semilocal search for the defect's structures."]}}